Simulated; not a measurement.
{"formula": "TiNi6Al3", "space_group": "P2_1/m", "property": "electric field gradients and quadrupole couplings", "method": {"name": "r²SCAN", "program": "our DFT code", "known_error": "In our tests on 74 crystals, 83 quadrupole couplings of various elements lay typically 10% from the measured ones, and within 25% four times in five, though small ones can be far off."}, "notes": ["The gradients are for atoms at rest. Vzz is the tensor's principal value of largest size. A coupling is the size of eQVzz/h, for the isotope's tabulated quadrupole moment Q (Stone, IAEA, INDC(NDS)-0833, 2021). A site's number counts its element's sites in the structure's order."], "caution": "Some of these results are doubtful; see the notes after them.", "values": {"sites": {"Ti": {"Vzz_1e21_V_per_m2": 1.21, "asymmetry": 0.11, "isotope": "49Ti", "quadrupole_coupling_size_MHz": 7.24, "highest_NQR_line_MHz": 1.55}, "Ni1": {"Vzz_1e21_V_per_m2": -1.53, "asymmetry": 0.38, "isotope": "61Ni", "quadrupole_coupling_size_MHz": 5.99, "highest_NQR_line_MHz": 3.06}, "Ni2": {"Vzz_1e21_V_per_m2": 2.92, "asymmetry": 0.43, "isotope": "61Ni", "quadrupole_coupling_size_MHz": 11.4, "highest_NQR_line_MHz": 5.9}, "Ni3": {"Vzz_1e21_V_per_m2": -1.55, "asymmetry": 0.72, "isotope": "61Ni", "quadrupole_coupling_size_MHz": 6.07, "highest_NQR_line_MHz": 3.29}, "Ni4": {"Vzz_1e21_V_per_m2": -2.32, "asymmetry": 0.79, "isotope": "61Ni", "quadrupole_coupling_size_MHz": 9.07, "highest_NQR_line_MHz": 4.98}, "Ni5": {"Vzz_1e21_V_per_m2": -3.31, "asymmetry": 0.96, "isotope": "61Ni", "quadrupole_coupling_size_MHz": 13.0, "highest_NQR_line_MHz": 7.41}, "Ni6": {"Vzz_1e21_V_per_m2": 0.8, "asymmetry": 0.26, "isotope": "61Ni", "quadrupole_coupling_size_MHz": 3.14, "highest_NQR_line_MHz": 1.59}, "Al1": {"Vzz_1e21_V_per_m2": 0.27, "asymmetry": 0.56, "Vzz_axis": "at 62° to its shortest bond (to Ni)", "isotope": "27Al", "quadrupole_coupling_size_MHz": 0.944, "highest_NQR_line_MHz": 0.269}, "Al2": {"Vzz_1e21_V_per_m2": 0.47, "asymmetry": 0.22, "Vzz_axis": "at 76° to its shortest bond (to Ni)", "isotope": "27Al", "quadrupole_coupling_size_MHz": 1.67, "highest_NQR_line_MHz": 0.495}, "Al3": {"Vzz_1e21_V_per_m2": -0.42, "asymmetry": 0.04, "Vzz_axis": "at 45° to its shortest bond (to Ni)", "isotope": "27Al", "quadrupole_coupling_size_MHz": 1.5, "highest_NQR_line_MHz": 0.45}}}, "structure": {"cell": {"a": 7.477, "b": 3.816, "c": 8.269, "beta": 97.29}, "sites": [["Ti", "2e", 0.0596, 0.25, 0.3815], ["Ni", "2e", 0.1557, 0.25, 0.7122], ["Ni", "2e", 0.3694, 0.25, 0.3084], ["Ni", "2e", 0.5437, 0.25, 0.8978], ["Ni", "2e", 0.7442, 0.25, 0.487], ["Ni", "2e", 0.8447, 0.25, 0.7867], ["Ni", "2e", 0.9421, 0.25, 0.0883], ["Al", "2e", 0.2477, 0.25, 0.0224], ["Al", "2e", 0.4493, 0.25, 0.6033], ["Al", "2e", 0.6537, 0.25, 0.1907]], "relaxed_in": "r²SCAN", "starting_structure": "a calculated one from the Alexandria database"}, "ground_state": {"method": "r²SCAN", "program": "our DFT code", "energy_above_hull_meV_per_atom": 61, "magnetic_order": "none"}, "notes_on_the_results": {"notes": ["By Löwdin's projections, Al1's p orbital along the axis of Vzz holds 0.87 electrons, and the two across it 0.87 each on average; Al2's p orbital along the axis of Vzz holds 0.84 electrons, and the two across it 0.89 each on average; Al3's p orbital along the axis of Vzz holds 0.92 electrons, and the two across it 0.81 each on average. These counts move charge from anions to cations, so they compare only between sites with like neighbours, and to about 0.03 electron. In our tests an imbalance of under 0.2 electron followed the gradient poorly.", "The gradient at Ni1, Ni2, Ni3, Ni4, Ni5 and Ni6 is less sure than the known error says. In our repeats of gradients over 0.3 × 10²¹ V/m² that passed our other checks, our DFT code's and VASP's sizes differed by over a quarter at 17 of 48 sites of Ni and 12 of 44 of Ir, against 4% of all others.", "At Ti, Ni1, Ni2, Ni3, Ni4, Ni5 and Ni6, a coarser mesh of k-points may change the gradient by up to a quarter, or by 0.04 × 10²¹ V/m² where it is small.", "Where the asymmetry is near 1, Vzz's sign and axis say little."]}, "run_times": {"this_property": ["Our DFT code, r²SCAN single point with electric field gradients, 2 runs (20 atoms): 51 s (378 k-points) and 2.4 min (792 k-points) on 16 vCPUs (Intel Xeon).", "Our DFT code, r²SCAN single point (20 atoms, 378 k-points): 91 s on 16 vCPUs (Intel Xeon).", "Together these used 76 vCPU-minutes."]}}